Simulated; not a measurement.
{"material": "YIr₂ on GaN(000-1)", "family": "contacts to nitride semiconductors", "design": {"semiconductor": "GaN", "face": "(000-1)", "contact": "YIr2"}, "name": "YIr₂ on GaN(000-1)", "semiconductor": "GaN", "semiconductor_face": "(000-1)", "contact": "YIr2", "contact_structure": "relaxed from COD 2310885", "contact_space_group": "Fd-3m", "spin": "none, so any magnetic order is left out", "terminating_element": null, "segregated_element": null, "method": "Periodic cells of alternating semiconductor and contact, each with two interfaces and its own orientation of the contact, which takes the strain. The learned potential PET-MAD chose each cell's endings and arrangement. Our DFT code then relaxed all but the semiconductor's middle in r²SCAN (PAW, 480 eV). A barrier joins r²SCAN's Fermi level to the bulk's HSE06 band edges through the electrostatic potential in that middle, with spin–orbit coupling in the valence edge. It is the named face's, and the interface energy is the mean of that face's and the opposite one's. The interface energy is against the bulk semiconductor and the strained contact, whose strain energy is the learned potential's, at the chemical potentials given, which are in the middle of any range that is left free, and against the pure element for any added atoms. That with no reservoir has each cell at the potentials that favour it least, of those that the two crystals allow. A relaxation has settled once its forces are under 0.12 eV/Å and the next step promises under 0.03 eV, or once they are under 0.35 eV/Å and two steps have gained under 0.03 eV.", "check_against_measurements": {"summary": "This method failed its comparison with measurements on such contacts. Against published electron barriers of 13 contacts on GaN and AlN, it was 1.16 eV off (root mean square), though studies of n-type and p-type layers differ by more than that among themselves. Within one study, the difference between two contacts was 1.00 eV off, which is worse than the 0.42 eV of predicting none. AlGaN₂, BN, most compounds and interface energies are unchecked. That comparison came before the search was made to favour stoichiometric faces, and a rerun of most of its cases was still worse than predicting none. The calculated gaps of GaN and AlN are 3.15 and 5.61 eV, against a measured 3.43 (Liu et al., MRS Proceedings) and 6.02 (Physical Review B 82, 075208, 2010). So these values are this method's, and aren't known to be a real contact's.", "properties": {}}, "notes": ["with one cell, the barrier is that of the arrangement found, and another search could give a different one", "on this polar face the barrier is rough, as the potential's slope in the semiconductor's middle is followed in a straight line to the face", "every interface is clean and at 0 K; the search lets the outer 3 to 4 Å of each crystal mix, which for a reactive metal can take up most or all of the contact, as that may be only 11 Å thick", "the search is short and can miss the lowest arrangement, and the barriers have no image lowering or band bending", "the k-mesh is shifted to leave out the zone's centre, so states at a band's very edge aren't sampled; a negative barrier means that the Fermi level lies in the band, and its size is rough", "VASP supplied the band edges' small steps from the k-mesh to the true extrema, and the spin–orbit shift", "in choosing the cells, any more or less N than a stoichiometric face has was priced at whichever end of the semiconductor's range of chemical potentials favours it least", "the search could add or remove outer atoms, so the element that meets the contact needn't be the one that usually ends this face"], "caution": "Some of these results are doubtful; see the notes after them.", "electron_barrier_eV": 0.2, "hole_barrier_eV": 2.95, "hse06_band_gap_eV": 3.15, "interface_energy_J_per_m2": 0.87, "interface_energy_with_no_reservoir_J_per_m2": 1.47, "values_are": "means over the cells", "cells_without_a_result": 0, "barrier_standard_error_eV": 0.27, "barrier_standard_error_is": "from the 0.27 eV by which such a contact's cells usually scatter", "chemical_potentials_against_the_elements_eV": {"Ga": -0.65, "N": -0.65, "Y": -1.33, "Ir": -0.66}, "cells": [{"contact_face": "(111)", "contact_strains_percent": [3.6, 3.6], "area_angstrom2": 26.4, "formula": "Ga26Ir11N26Y7", "electron_barrier_eV": 0.2, "hole_barrier_eV": 2.95, "interface_energy_J_per_m2": 0.87, "rough_electron_barrier_at_the_opposite_face_eV": 1.63, "k_mesh": [6, 6, 1], "largest_force_eV_per_angstrom": 0.101, "relaxation_settled": true, "thickest_mixed_layer_angstrom": 0.0, "contact_atoms": 18, "contact_atoms_over_3.6_angstrom_from_the_semiconductors": 12, "structure_from_the_learned_potential": {"lattice_angstrom": [[4.783, 2.761, 0.0], [-4.783, 2.761, 0.0], [-1.778, -0.972, 36.07]], "species": ["Y", "Ir", "Ir", "Ir", "Y", "Ga", "Ga", "N", "N", "Ga", "Ga", "N", "Ga", "N", "N", "Ga", "Ga", "Ga", "N", "N", "N", "Ga", "Ga", "Ga", "N", "N", "N", "Ga", "Ga", "Ga", "N", "N", "N", "Ga", "Ga", "Ga", "N", "N", "N", "Ga", "Ga", "Ga", "N", "N", "N", "Ga", "Ga", "Ga", "N", "N", "N", "Ga", "Ga", "Ga", "N", "N", "N", "Y", "Y", "Ir", "Ir", "Ir", "Y", "Ir", "Y", "Ir", "Ir", "Ir", "Y", "Ir"], "cartesian_positions_angstrom": [[1.746, 2.76, -14.722], [-0.61, 1.272, -13.261], [-3.108, 2.676, -13.231], [-0.638, 3.999, -12.83], [1.785, 2.633, -11.464], [-1.69, 2.661, -11.015], [0.021, 0.089, -10.991], [-1.508, 0.974, -10.092], [-3.198, 3.561, -10.084], [-1.584, 0.932, -8.203], [-3.192, 3.662, -8.199], [1.616, 2.746, -7.512], [0.001, 3.678, -7.756], [-0.005, 0.014, -7.478], [-1.609, 2.752, -7.477], [-1.615, 2.748, -5.488], [-0.0, 0.025, -5.489], [1.62, 2.746, -5.5], [-3.188, 3.682, -4.883], [3.187, 3.68, -4.882], [0.004, 3.679, -4.923], [-3.188, 3.682, -2.917], [3.188, 3.682, -2.917], [0.0, 3.682, -2.917], [-1.594, 2.761, -2.277], [0.0, 0.0, -2.277], [1.594, 2.761, -2.277], [-1.594, 2.761, -0.32], [0.0, 0.0, -0.32], [1.594, 2.761, -0.32], [-3.188, 3.682, 0.32], [3.188, 3.682, 0.32], [0.0, 3.682, 0.32], [-3.188, 3.682, 2.277], [3.188, 3.682, 2.277], [0.0, 3.682, 2.277], [-1.594, 2.761, 2.917], [0.0, 0.0, 2.917], [1.594, 2.761, 2.917], [-1.594, 2.765, 4.859], [0.0, 0.003, 4.859], [1.596, 2.764, 4.859], [-3.19, 3.684, 5.514], [3.189, 3.686, 5.514], [0.002, 3.683, 5.514], [1.588, 0.923, 7.446], [0.004, 3.682, 7.447], [-1.592, 0.931, 7.446], [1.605, 2.76, 8.106], [-0.01, 5.52, 8.107], [-1.596, 2.777, 8.106], [1.664, 2.771, 10.028], [-1.631, 2.826, 10.027], [-0.03, 5.467, 10.028], [0.06, 3.665, 10.781], [-3.236, 3.647, 10.781], [-1.605, 0.989, 10.782], [0.002, 1.845, 12.255], [-3.185, 1.846, 12.849], [-0.85, 3.304, 14.524], [1.677, 1.869, 14.534], [3.957, 3.161, 14.536], [-3.187, 1.86, 16.127], [0.006, 1.876, 16.566], [3.188, 1.854, 17.168], [0.767, 0.464, 18.712], [0.8, 3.234, 18.721], [-1.6, 1.834, 18.725], [3.139, 1.794, 20.325], [-3.2, 1.904, 20.871]]}, "structure_relaxed_in_r2scan": {"lattice_angstrom": [[4.783, 2.761, 0.0], [-4.783, 2.761, 0.0], [-1.729, -0.872, 35.887]], "species": ["Y", "Ir", "Ir", "Ir", "Y", "Ga", "Ga", "N", "N", "Ga", "Ga", "N", "Ga", "N", "N", "Ga", "Ga", "Ga", "N", "N", "N", "Ga", "Ga", "Ga", "N", "N", "N", "Ga", "Ga", "Ga", "N", "N", "N", "Ga", "Ga", "Ga", "N", "N", "N", "Ga", "Ga", "Ga", "N", "N", "N", "Ga", "Ga", "Ga", "N", "N", "N", "Ga", "Ga", "Ga", "N", "N", "N", "Y", "Y", "Ir", "Ir", "Ir", "Y", "Ir", "Y", "Ir", "Ir", "Ir", "Y", "Ir"], "cartesian_positions_angstrom": [[1.714, 2.662, -14.491], [-0.671, 1.174, -13.06], [-3.152, 2.595, -13.04], [-0.71, 3.962, -12.795], [1.635, 2.657, -11.17], [-1.631, 2.681, -10.821], [-0.006, -0.13, -10.716], [-1.497, 0.931, -10.009], [-3.197, 3.509, -9.997], [-1.58, 0.929, -8.093], [-3.188, 3.657, -8.088], [1.588, 2.762, -7.487], [-0.006, 3.693, -8.182], [-0.002, -0.012, -7.439], [-1.578, 2.768, -7.448], [-1.587, 2.764, -5.509], [-0.001, -0.006, -5.505], [1.589, 2.763, -5.527], [-3.187, 3.684, -4.867], [3.185, 3.68, -4.866], [0.004, 3.679, -4.862], [-3.188, 3.682, -2.917], [3.188, 3.682, -2.917], [0.0, 3.682, -2.917], [-1.594, 2.761, -2.277], [0.0, 0.0, -2.277], [1.594, 2.761, -2.277], [-1.594, 2.761, -0.32], [0.0, 0.0, -0.32], [1.594, 2.761, -0.32], [-3.188, 3.682, 0.32], [3.188, 3.682, 0.32], [0.0, 3.682, 0.32], [-3.188, 3.682, 2.277], [3.188, 3.682, 2.277], [0.0, 3.682, 2.277], [-1.594, 2.761, 2.917], [0.0, 0.0, 2.917], [1.594, 2.761, 2.917], [-1.595, 2.762, 4.864], [-0.001, -0.001, 4.864], [1.595, 2.761, 4.864], [-3.191, 3.681, 5.509], [3.189, 3.684, 5.51], [0.001, 3.68, 5.51], [1.588, 0.919, 7.455], [0.003, 3.677, 7.456], [-1.593, 0.926, 7.456], [1.604, 2.756, 8.098], [-0.01, 5.515, 8.098], [-1.597, 2.772, 8.097], [1.658, 2.766, 10.042], [-1.632, 2.814, 10.041], [-0.029, 5.463, 10.042], [0.054, 3.653, 10.757], [-3.242, 3.647, 10.76], [-1.599, 0.982, 10.758], [-0.003, 1.842, 12.292], [-3.187, 1.844, 12.949], [-0.806, 3.302, 14.564], [1.675, 1.839, 14.555], [3.953, 3.169, 14.567], [-3.172, 1.847, 16.194], [0.02, 1.86, 16.601], [3.2, 1.838, 17.188], [0.771, 0.449, 18.751], [0.794, 3.21, 18.743], [-1.577, 1.793, 18.749], [3.164, 1.791, 20.348], [-3.182, 1.856, 20.852]]}}], "notes_on_the_results": {"notes": ["at electron barriers under 0.29 eV the Fermi level is inside r²SCAN's own conduction band, whose electrons may hold the barrier up", "the search could add or remove atoms at the chemical potentials given, as if from a reservoir, and the interface energy includes what that gained; had the two crystals been their only source, with pure elements left over, the same cells would give 1.47 J/m², or less if those elements reacted in turn"]}, "run_times": ["structure search with the learned potential PET-MAD (70 atoms): 257 s on 16 vCPUs (Intel Xeon).", "r²SCAN relaxation in our DFT code (70 atoms): 879 s on 16 vCPUs (Intel Xeon).", "r²SCAN single point in our DFT code (70 atoms): 154 s on 16 vCPUs (AMD EPYC)."]}